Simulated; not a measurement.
{"formula": "Pb2NpCl8", "space_group": "C2/m", "property": "magnetic ordering temperature, exchange couplings and magnons", "method": {"name": "r²SCAN+rVV10 fit to collinear orders' energies, with a classical Monte Carlo", "program": "The DFT code and UppASD 6.0.2", "known_error": "Our tests had too few crystals with such spins to give its error."}, "notes": ["These values belong to the calculated collinear order, which may well not be the real one, and another order would have others.", "The couplings are from the energies of collinear orders, with the relaxed crystal held. 10 runs were made, in cells of up to 22 atoms. The k-meshes have 16 to 18 points.", "The Curie–Weiss temperature is much rougher than an ordering temperature, and can have the wrong sign where couplings compete.", "With the same couplings, quantum spins S would have mean-field and Curie–Weiss temperatures (S + 1)/S times as large as these classical ones.", "The remaining notes are on the crystal's structure and ground state.", "A partly filled 5f shell has several states in r²SCAN, and a calculation can end in one that is up to 0.1 eV per atom above the lowest, with another gap and another ranking of the magnetic orders.", "The ground state's moments on neptunium are the spins alone, without the orbital moments that spin–orbit coupling brings. The real moments on neptunium, and their order, may be quite different, or they may vanish.", "r²SCAN puts the filled 5f levels of neptunium too high and the empty ones too low, so the real gap may be much wider than r²SCAN's, as it was by 1.5 to 2 eV in our tests of three dioxides.", "With spin–orbit coupling a gap in r²SCAN+rVV10 is usually too narrow, so it needn't be nearer the real one than the gap without.", "r²SCAN+rVV10 can choose the wrong magnetic order, or give one to a crystal that really has none."], "caution": "Some of these results are doubtful; see the notes after them.", "structure": {"cell": {"a": 12.098, "b": 9.174, "c": 6.133, "beta": 108.47}, "sites": [["Pb", "4i", 0.3476, 0, 0.5969], ["Np", "2a", 0, 0, 0], ["Cl", "4i", 0.1253, 0, 0.7364], ["Cl", "4i", 0.4144, 0, 0.199], ["Cl", "8j", 0.1463, 0.1953, 0.2486]], "relaxed_in": "r²SCAN+rVV10", "starting_structure": "a calculated one from the Alexandria database"}, "values": {"curie_temperature_K": null}, "ground_state": {"method": "r²SCAN+rVV10", "program": "dft", "energy_above_hull_meV_per_atom": 33, "magnetic_order": "ferromagnetic", "kind_of_order_is_decided_in_this_method": false}, "notes_on_the_results": {"notes": ["Because of the f moments of Np, none of the figures below is given as a value.", "They are fitted to E = −Σ J e·e over pairs of unit vectors, so a positive J favours parallel spins. There are 4 couplings, out to 9.2 Å, which take in those of longer bonds. The fit misses the energies by 0.00 meV per spin, where those energies span 0.26 meV per spin. The spins are Np 3.0 μB, by the orders' net moments. Spin–orbit coupling is left out, and the functional describes the f moments of Np badly, so what follows may be far from the truth.", "The chief couplings in meV, each with the first atom's number of such neighbours: Np–Np +0.01 (2 at 6.13 Å), +0.03 (4 at 7.59 Å), +0.03 (4 at 8.47 Å), +0.04 (2 at 9.17 Å).", "All of one atom's couplings add up to: Np +0.36 meV.", "In the model this order is stable against every small turn, so no spiral, canting or other order lies lower.", "In a classical Monte Carlo (UppASD) it orders at 1.1 K, against 1.4 K in mean field. The order's stiffness depends on distant couplings, which stand in for all longer ones, so the Monte Carlo's figure is rough. The Curie–Weiss temperature is +1.4 K for these classical spins.", "Magnons, by UppASD's linear spin-wave theory without anisotropy: their band is 0.34 meV wide, and the stiffness D of ħω = Dq² is 2.3 meV Å², the geometric mean of three principal values that run from 1.0 to 4.1. That is an exchange stiffness A of 0.01 pJ/m. But the long waves depend too much on distant couplings for that to be given as a value.", "The remaining notes are on the crystal's structure and ground state.", "The magnetic order is undecided, since the lowest states are too close to rank with confidence."]}, "run_times": {"this_property": ["r²SCAN+rVV10 single point, 10 runs (22 atoms, spin-polarised): from 29 s (16 k-points) to 2.4 min (18 k-points) on 16 vCPUs, summing to 14 min.", "UppASD, classical Heisenberg Monte Carlo temperature scan with the model's ground state and spin waves (1 spin and 6 couplings per cell, supercells of some thousands of spins): 14 s on 16 vCPUs (Intel Xeon).", "Together these used 3.9 vCPU-hours."]}}